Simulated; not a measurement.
{"formula": "MgMnB4", "space_group": "P6/mmm", "property": "optical response and colour of a metal", "method": {"name": "r²SCAN", "program": "dft", "known_error": "In our tests on 21 metals, its reflectance near 633 nm missed the measured one by 4 percentage points in the median, but by 19 to 28 in copper, TiN and AuAl₂, and in an earlier test by 38 in VN."}, "notes": ["The spectrum is that of independent particles, without local fields or spin–orbit coupling. The free electrons' damping isn't calculated, but taken as 0.1 eV. The transitions between bands are smeared by 0.1 eV, and their lifetimes, which would smooth peaks and dips, are left out.", "A reflectance is a flat surface's at normal incidence, and the colour is that of its mirror reflection in daylight. They and ε are means over polarisations. The film is free-standing and has that mean ε, and the sunlight is AM1.5G. The sphere is far smaller than the wavelength, and a value for a range is a mean over photon energy. The dip is the lowest clear local minimum from 390 to 750 nm, and its place is only rough.", "These are the figures of the magnetic order that is given, and can change much with that order. The plasma energy and colour can be far off if the moments are false.", "The lowest plasmon is taken as the first energy at which ε₁ rises through zero with an ε₂ under 2, or under 5 if that zero is sharp. The strongest peak of energy loss can lie far higher. Over 8 eV ε₁ often grazes zero, so the plasmon can be many eV wide, and another zero could have counted. Its energy hasn't been tested against measurement.", "The remaining notes are on the crystal's structure and ground state.", "r²SCAN can give a metal moments that are too large, or that the real one lacks, and can choose the wrong order."], "caution": "The crystal's structure or ground state is in some doubt; see the notes after the results.", "structure": {"cell": {"a": 3.029, "c": 6.625}, "sites": [["Mg", "1a", 0, 0, 0], ["Mn", "1b", 0, 0, 0.5], ["B", "4h", "1/3", "2/3", 0.2665]], "relaxed_in": "r²SCAN", "starting_structure": "a calculated one from the Open Quantum Materials Database"}, "values": {"unscreened_plasma_energy_of_free_electrons_eV": 3.81, "least_unscreened_plasma_energy_over_polarisations_eV": 1.53, "polarisation_of_plasmon_and_onset": "across c", "lowest_plasmon_eV": 21.93, "interband_onset_eV": null, "reflectance_percent": {"450 nm": 46, "550 nm": 41, "633 nm": 37, "650 nm": 38}, "permittivity_at_633_nm": {"ε1": 4.6, "ε2": 9.4}, "dip_in_reflectance": {"wavelength_nm": 610, "reflectance_percent": 36}, "interband_ε2": {"0.5 eV": 30, "0.75 eV": 21, "1 eV": 13, "1.25 eV": 15, "1.5 eV": 14, "2 eV": 9.0, "3 eV": 9.5, "5 eV": 8.0}, "colour_CIELAB": {"L*": 70, "a*": -4, "b*": -5, "C*": 6}, "sunlight_absorbed_by_an_opaque_piece_percent": 50, "daylight_through_a_10_nm_film_percent": 36, "width_of_hyperbolic_range_eV": 0.56, "absorption_of_a_small_sphere_in_water_um2_per_um3": {"400 to 700 nm": 17, "700 to 1350 nm": 8.4}, "mean_interband_ε2_from_800_to_2500_nm": 18}, "ground_state": {"method": "r²SCAN", "program": "dft", "energy_above_hull_meV_per_atom": 46, "magnetic_order": "antiferromagnetic", "kind_of_order_is_decided_in_this_method": false}, "notes_on_the_results": {"notes": ["The free electrons' plasma energy is 3.81 eV (4.5 across c and 1.5 along c). The plasmon is given for light polarised across c, where the crystal conducts best. That polarisation's ε₁ first rises through zero at 1.77 eV, but with an ε₂ of 9.7 that is too damped to count as a plasmon. The lowest zero that is sharp, or has little loss, is the plasmon at 21.93 eV.", "Up to 8 eV, the mean ε₂ of the transitions between bands has a local peak of 18 at 2.6 eV. For light polarised across c, the ε₂ of the transitions between bands is already over 1 at 0.3 eV, the lowest energy that is looked at, so no onset is given. A clear window, in which it stays under 1 just above the plasmon, is looked for only where the plasmon lies under 5 eV.", "Between 0.5 and 5 eV, a small sphere of it in water absorbs with its most prominent peak at 1.81 eV, where its cross-section for each volume is 14 μm² per μm³ and ε is 0.45 + 9.5i for the polarisation that absorbs most. By 5 eV that cross-section has risen further, to 45. The sphere's plasmon needs ε₁ near −3.5 and a small ε₂.", "From 0.48 eV to 1.04 eV the crystal is hyperbolic: ε₁ is negative for one polarisation and positive for another, and in both larger in size than ε₂. The loss matters least at 0.84 eV, where ε is −31 + 23i across c and 21 + 8.7i along c. Its lower end is set by the positive ε₁, and just beyond it ε is 11 + 12i along c. Its upper end is set by the negative ε₁, and just beyond it ε is −16 + 16i across c.", "The remaining notes are on the crystal's structure and ground state.", "The crystal lies 46 meV per atom above another structure of this formula, one from OQMD in space group Pbam.", "The magnetic order is undecided, since the lowest states are too close to rank with confidence."]}, "run_times": {"this_property": ["r²SCAN single point with independent-particle optics (12 atoms, 1,024 k-points, 86 bands, k·p interpolation between the k-points, spin-polarised): 46 s on 16 vCPUs (Intel Xeon)."]}}